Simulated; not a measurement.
{"formula": "As2Se3", "space_group": "C2/m", "property": "a dopant's or impurity's charge states, levels and formation energy", "of": {"defect": "Br on Se's site", "site": ["Se", "4i", 0.4666, 0, 0.7111]}, "series": ["Guests on Se's site in As2Se3 (C2/m)", "Br on Se's site in different crystals"], "results": {"r²SCAN+rVV10": {"method": {"name": "r²SCAN+rVV10 supercell at one k-point, searched from several starting structures in PBEsol, corrected for its size, and set against HSE06's band edges, with the energies of the states that are stable or nearly so from a larger supercell of 100 atoms at four k-points", "program": "VASP 6.6.1 for the supercells and the alignment of the band edges, and our DFT code for the host's permittivities, gap in HSE06 and competing phases, with our own scripts for the search, the relaxations and the size correction", "known_error": "As it's run here, 16 levels of single donors were 0.12 eV from measured ones on average, or 39% of their mean depth. It gave no value for 4 more, which may be the harder ones. For impurities of all sorts it missed our pass mark in Ge, since it lacked over a fifth of the levels and it often mistook the change from one guest to another: 29 levels were 24% of the gap off on average, and mostly too high. The tests of the method as it's run here weren't blind: the calculation, and our rules for which values count, were refined after results on those cases had been seen, though nothing was fitted to them. With earlier builds and no larger supercell, a blind test missed our pass mark on 20 donors, whose depths were 0.15 eV from measured ones on average (75% of the mean depth). Formation energies were checked only for 8 interstitial 3d metals in Si, and were 0.43 eV (16%) from measured ones on average, and mostly too low.", "formation_energies": "They are VASP's, all lowered by 0.01 eV, which is our DFT code's difference from it on single points at a charge of +1, each with its own elements. That is because VASP's PAW files here are lighter."}, "values": {"host_band_gap_in_HSE06_eV": 1.06, "stable_charges": [1, -1], "transition_levels": [{"charges": "+1/-1", "above_valence_band_eV": 0.82, "below_conduction_band_eV": 0.24}], "formation_energy_with_fermi_level_at_valence_band_top_eV": {"+1": 0.13, "-1": 1.76}, "formation_energy_with_fermi_level_in_mid_gap_eV": 0.66, "growth_for_these_energies": {"favours_the_defect": "most", "chemical_potentials_from_elements_at_0_K_eV": {"Br": -1.08, "Se": -0.2}, "in_equilibrium_with": ["elemental As", "Br₂ gas at 1000 K and 1 bar"]}}, "bader_charges": {"method": "Bader's partition of r²SCAN+rVV10's density in our DFT code, on VASP's structures and spins, in units of e. They are usually much smaller than formal charges.", "by_the_cell's_charge": {"+1": {"guest": -0.47, "atom_that_it_replaces": -0.37, "nearest_neighbours": [{"element": "As", "count": 3, "mean_charge": 0.65, "in_the_perfect_crystal": 0.58}]}, "−1": {"guest": -0.45, "atom_that_it_replaces": -0.37, "nearest_neighbours": [{"element": "As", "count": 2, "mean_charge": 0.64, "in_the_perfect_crystal": 0.6}]}}}, "second_code": {"method": "Our DFT code repeated the stable states in r²SCAN+rVV10 as single points on VASP's structures and spins, with its own PAW files and its own energies of the elements. It then searched each for a lower electronic state, with the spin free and the atoms held. The structures, the band edges, any change in a larger supercell and any hydrogen-like estimate are taken from the first calculation, so those aren't checked.", "levels_above_valence_band": {"(+1/−1)": {"VASP_eV": 0.82, "dft_eV": 0.82, "difference_as_percent_of_the_gap": 0.1}}, "formation_energy_from_the_elements_in_mid_gap": {"VASP_eV": -0.21, "dft_eV": -0.22, "difference_as_percent": -3.3}, "search_by_charge": {"+1": "It found no state more than 0.05 eV lower.", "−1": "It found no state more than 0.05 eV lower."}}}, "HSE06": {"method": {"name": "HSE06 supercell at one k-point, with the atoms relaxed from where r²SCAN+rVV10 left them after a search in PBEsol, and corrected for its size, with r²SCAN+rVV10's changes of energy in a larger supercell of 100 atoms at four k-points", "program": "Our DFT code, after the semilocal runs in VASP 6.6.1, with our own scripts for the search, the relaxations and the size correction", "known_error": "As it's run here, 19 levels of single donors were 0.10 eV from measured ones on average, or 32% of their mean depth. It gave no value for 1 more, which may be the harder ones. For impurities of all sorts it missed our pass mark in Ge, since it lacked over a fifth of the levels and it often mistook the change from one guest to another: 30 levels were 24% of the gap off on average, and mostly too high. The tests of the method as it's run here weren't blind: the calculation, and our rules for which values count, were refined after results on those cases had been seen, though nothing was fitted to them. With an earlier build of VASP, no larger supercell and the atoms held, a blind test missed our pass mark on 20 donors, whose depths were 0.13 eV from measured ones on average (59% of the mean depth)."}, "values": {"host_band_gap_eV": 1.02, "stable_charges": [1, -1], "transition_levels": [{"charges": "+1/-1", "above_valence_band_eV": 0.85, "below_conduction_band_eV": 0.17}]}}, "DD-RSH-CAM": {"method": {"name": "DD-RSH-CAM supercell at one k-point, with the atoms relaxed from where r²SCAN+rVV10 left them after a search in PBEsol, and corrected for its size, with r²SCAN+rVV10's changes of energy in a larger supercell of 100 atoms at four k-points", "program": "Our DFT code, after the semilocal runs in VASP 6.6.1, with our own scripts for the search, the relaxations and the size correction", "known_error": "As it's run here, 20 levels of single donors were 0.15 eV from measured ones on average, or 50% of their mean depth, and mostly too deep. For impurities of all sorts it missed our pass mark in Ge, since it lacked over a fifth of the levels and it often mistook the change from one guest to another: 30 levels were 23% of the gap off on average, and mostly too high. The tests of the method as it's run here weren't blind: the calculation, and our rules for which values count, were refined after results on those cases had been seen, though nothing was fitted to them. With an earlier build of VASP, no larger supercell and the atoms held, a blind test missed our pass mark on 17 donors, whose depths were 0.19 eV from measured ones on average (79% of the mean depth)."}, "values": {"host_band_gap_eV": 0.94, "stable_charges": [1, -1], "transition_levels": [{"charges": "+1/-1", "above_valence_band_eV": 0.81, "below_conduction_band_eV": 0.13}]}}}, "agreement": "The functionals r²SCAN+rVV10, HSE06 and DD-RSH-CAM agree that this defect can turn positive (a donor level) or negative (an acceptor level), and that it is stable at a charge of +1 and −1. A level counts here however deep it is, and needn't dope the crystal. The one level that can be compared is (+1/−1): r²SCAN+rVV10, HSE06 and DD-RSH-CAM put it 77%, 83% and 86% of the way up their gaps, and differ by 9% of the gap. These results aren't independent: the hybrids start from r²SCAN+rVV10's structures and spins, or from each other's, and try no other charge, and r²SCAN+rVV10 takes HSE06's band edges.", "formation_energy_from_the_elements_in_mid_gap": {"about": "The guest comes from its element at 0 K, and any atom that it replaces returns to its own, so no compound limits their chemical potentials. The Fermi level is in the middle of HSE06's gap, and each method has its own lowest charge there. The elements have r²SCAN's structures and magnetic orders in each method, but for weak moments and moves worth under 0.05 eV, and any change that r²SCAN found in a larger supercell is added in each. Unless it's noted otherwise, the r²SCAN and rev-vdW-DF2 values are VASP's, shifted by our DFT code's difference from it on single points in r²SCAN. The HSE06 value comes from the same code and supercells as its levels, with no dispersion forces. The rev-vdW-DF2 value comes from single points in VASP on r²SCAN's structures and spins, at each charge within 0.5 eV of the lowest in r²SCAN. HSE06's and rev-vdW-DF2's formation energies haven't been checked against measurements.", "r²SCAN+rVV10": {"program": "VASP, shifted towards our DFT code", "charge": 1, "energy_eV": -0.22}, "HSE06": {"program": "our DFT code", "charge": 1, "energy_eV": -0.34, "by_charge_with_fermi_level_at_valence_band_top_eV": {"+1": -0.86, "−1": 0.85}}, "rev-vdW-DF2": {"program": "VASP, shifted towards our DFT code", "charge": 1, "energy_eV": -0.25}, "agreement": {"on_the_sign": "they agree", "spread_eV": 0.12, "spread_as_percent_of_the_mean_size": 44}}, "explaining_quantities": {"about": "These are for the first supercell, and the charges that came out stable, except those whose energy is only an estimate. Each functional relaxes from the last one's structure, and stops once it's predicted to gain under 8 meV more (16 in r²SCAN, after its first step), so distances may be a few hundredths of an Å off its own minimum, or still the last one's. One k-point can split bonds that should be equal, by as much as 6% for a soft centre in a narrow gap, and so a splitting of that size doesn't show a real distortion. A guest's move off its site may be false too. Orbitals are Kohn–Sham ones at the supercell's one k-point, which misses the band edges, and count from that functional's own valence-band top with no correction for the cell's charge, so they aren't transition levels. The nearest atoms needn't all be bonded.", "host_band_edges_on_r²SCAN+rVV10's_structure_with_the_mean_potentials_aligned": {"r²SCAN+rVV10": {"valence_band_top_eV": 0.0, "conduction_band_bottom_eV": 0.74}, "HSE06": {"valence_band_top_eV": -0.15, "conduction_band_bottom_eV": 0.91}}, "host_static_permittivity_in_r²SCAN_principal_values": [13.2, 77.5, 100.7], "r²SCAN+rVV10": {"moments_and_shares": "within VASP's atomic spheres", "nearest_atoms_of_the_replaced_atom_Å": {"As": [2.51, 2.51, 2.83]}, "by_charge": {"+1": {"nearest_atoms_Å": {"As": [2.74, 3.01, 3.11]}, "guest_off_its_site_Å": 0.08, "largest_move_of_a_host_atom_Å": 0.58, "the_cell's_moment_μB": 0, "highest_filled_orbital": {"eV": -0.15, "percent_on_the_guest": 1}, "lowest_empty_orbital": {"eV": 1.11, "percent_on_the_guest": 2}}, "-1": {"nearest_atoms_Å": {"As": [2.59, 3.05, 3.35]}, "guest_off_its_site_Å": 0.4, "largest_move_of_a_host_atom_Å": 0.72, "the_cell's_moment_μB": 0, "highest_filled_orbital": {"eV": -0.07, "percent_on_the_guest": 1}, "lowest_empty_orbital": {"eV": 1.08, "percent_on_the_guest": 2}}}}, "HSE06": {"moments_and_shares": "Hirshfeld's and Voronoi's, in our DFT code", "nearest_atoms_of_the_replaced_atom_Å": {"As": [2.49, 2.49, 2.83]}, "by_charge": {"+1": {"nearest_atoms_Å": {"As": [2.68, 3.04, 3.09]}, "guest_off_its_site_Å": 0.06, "largest_move_of_a_host_atom_Å": 0.57, "the_cell's_moment_μB": 0, "highest_filled_orbital": {"eV": -0.18, "percent_on_the_guest": 1}, "lowest_empty_orbital": {"eV": 1.46, "percent_on_the_guest": 2}}, "-1": {"nearest_atoms_Å": {"As": [2.55, 3.07, 3.35]}, "guest_off_its_site_Å": 0.45, "largest_move_of_a_host_atom_Å": 0.69, "the_cell's_moment_μB": 0, "highest_filled_orbital": {"eV": -0.13, "percent_on_the_guest": 1}, "lowest_empty_orbital": {"eV": 1.42, "percent_on_the_guest": 1}}}}, "DD-RSH-CAM": {"moments_and_shares": "Hirshfeld's and Voronoi's, in our DFT code", "nearest_atoms_of_the_replaced_atom_Å": {"As": [2.5, 2.5, 2.82]}, "by_charge": {"+1": {"nearest_atoms_Å": {"As": [2.69, 3.03, 3.08]}, "guest_off_its_site_Å": 0.06, "largest_move_of_a_host_atom_Å": 0.56, "the_cell's_moment_μB": 0, "highest_filled_orbital": {"eV": -0.17, "percent_on_the_guest": 1}, "lowest_empty_orbital": {"eV": 1.37, "percent_on_the_guest": 2}}, "-1": {"nearest_atoms_Å": {"As": [2.55, 3.05, 3.36]}, "guest_off_its_site_Å": 0.44, "largest_move_of_a_host_atom_Å": 0.7, "the_cell's_moment_μB": 0, "highest_filled_orbital": {"eV": -0.1, "percent_on_the_guest": 1}, "lowest_empty_orbital": {"eV": 1.35, "percent_on_the_guest": 1}}}}}, "structure": {"host": {"relaxed_in": "r²SCAN+rVV10", "relaxed_by": "our DFT code", "cell": {"a": 13.681, "b": 3.733, "c": 9.505, "beta": 94.74}, "sites": [["As", "4i", 0.1153, 0, 0.4327], ["As", "4i", 0.2954, 0, 0.8623], ["Se", "4i", 0.131, 0, 0.966], ["Se", "4i", 0.2728, 0, 0.3345], ["Se", "4i", 0.4666, 0, 0.7111]], "starting_structure": "a measured one from the Crystallography Open Database"}, "defect_in_r²SCAN+rVV10": {"supercell_vectors_Å": [[-0.808, 0.0, 9.471], [6.841, -9.333, 0.016], [6.841, 9.333, 0.016]], "the_16_nearest_atoms_from_the_guest_by_charge_Å": {"+1": [["As", -2.38, 0.04, 1.36], ["As", -1.33, -2.1, -1.7], ["As", -1.34, 2.21, -1.72], ["Se", 3.57, 0.05, -0.43], ["Se", 1.95, -1.86, 2.46], ["Se", 1.95, 1.95, 2.46], ["Se", -0.16, -3.75, -0.16], ["Se", -3.35, -1.83, -0.46], ["Se", -0.16, 3.84, -0.17], ["Se", -1.62, -1.84, 2.99], ["As", 2.18, -1.82, -2.63], ["Se", -3.35, 1.92, -0.46], ["Se", -1.61, 1.93, 2.98], ["As", 2.17, 1.91, -2.63], ["Se", 1.2, 0.04, -4.0], ["Se", -2.39, 0.05, -3.54]], "-1": [["As", -1.3, 1.71, -1.45], ["As", -2.62, -0.35, 1.51], ["As", -1.02, -2.88, -1.36], ["Se", 1.83, 1.52, 2.43], ["Se", -0.27, 3.46, -0.03], ["Se", 3.52, -0.28, -0.45], ["As", 2.03, 1.58, -2.62], ["Se", -3.45, 1.49, -0.42], ["Se", 1.8, -2.17, 2.53], ["As", 2.1, -2.14, -2.53], ["Se", -3.19, -2.3, -0.43], ["Se", -1.83, 1.58, 3.14], ["Se", 1.06, -0.29, -3.91], ["Se", 0.05, -4.04, 0.51], ["Se", -1.84, -2.21, 3.21], ["Se", -2.6, -0.39, -3.52]]}}}, "notes": {"on all the methods": ["Charges from +1 to −1 were calculated, in a supercell of 50 atoms whose images lie 9.5 Å apart. There, at one mean-value k-point, away from Γ, VASP relaxed 51 defect structures with PBEsol, and then, with r²SCAN+rVV10, the best at each charge that the defect held. A relaxation stops, often at its first step in the second functional, once it is predicted to gain under 4 meV more in the first or 8 meV in the second (16 after its first step), and that gain is counted. One that runs out of steps may have up to 50 meV left. The size correction (after Kumagai and Oba) uses a static permittivity of 13 to 101 by axis. Of the structures in PBEsol, 16 began from random distortions on the reported site, at charges of +1 and −1, and one of these came to no usable end. Where PBEsol left other forms near the best there, the lowest few were relaxed in r²SCAN+rVV10 too. Last, two in PBEsol began from the best structure of a nearby charge. That stage found no clearly lower state that is counted. Since the first supercell's size can decide between close structures, one more of them, at a charge of −1, was relaxed in r²SCAN+rVV10 in a larger one too. No clearly lower state came of that. Each of three sites of Se had its own search through the charges. The numbers here are for the site Se3, on which the defect costs least in r²SCAN+rVV10, to within 0.05 eV, at a charge of −1.", "The levels on the other sites are only for information, and are from r²SCAN+rVV10's energies in the first supercell, counted from HSE06's valence-band top. On Se1 it costs as much in mid-gap, and has (+1/−1) at 0.83 eV. On Se2 it costs 0.22 eV more in mid-gap, and has (+1/−1) at 0.62 eV.", "Only the nearest neighbours are listed, so longer bonds may be left out.", "An element's sites are numbered in the order in which the structure lists them.", "Every value leaves out spin–orbit coupling, which in r²SCAN+rVV10 hardly changes the host's gap.", "The host was relaxed with its symmetry kept. On a coarser k-mesh that both codes took, VASP's gap with the supercell's PAW files differs from our DFT code's in HSE06 by −0.013 eV (−1.2%), and in DD-RSH-CAM by +0.009 eV (+0.9%).", "DD-RSH-CAM's share of exact exchange comes from the electronic permittivity in r²SCAN, and wasn't made self-consistent. Fitted to the screening in the random-phase approximation on r²SCAN's bands, its inverse range is 1.22 Å⁻¹.", "The search can still miss a lower structure. In 91 settled defects of a random sample, twelve further random starting structures at each charge that they held lowered the least energy at some Fermi level by over 0.1 eV in 11, in r²SCAN's first supercell. The median of those falls was 0.4 eV (17% of the gap), and the largest 1.9 eV. Counting unstable charges too, 27 of 424 states fell by over 0.1 eV. This record's values include no such further random structures.", "To scale any error here, 0.1 eV is 9.4% of this crystal's gap in HSE06. The tests and other runs of ours that the methods' notes cite mostly used earlier builds of the programs."], "on r²SCAN+rVV10": ["Aligned by the mean electrostatic potential, HSE06's valence-band top lies 0.15 eV below r²SCAN+rVV10's, and its conduction-band bottom 0.17 eV above r²SCAN+rVV10's, whose gap is 0.74 eV with the supercell's settings. Unless it is said below, a deep level stays put while those edges move, so its depth changes by that edge's shift.", "With r²SCAN+rVV10, VASP also relaxed the states that are stable or nearly so in a larger supercell, of 100 atoms whose images lie 13.7 Å apart, and corrected them likewise. That changed their energies by +0.03 eV at +1 and +0.17 eV at −1. In that cell they and the perfect crystal were last relaxed with four k-points in place of one, which by itself changed their energies by up to 0.01 eV. The results include those changes, while the structures are the first cell's. Any other charge takes the change of the nearest one that was repeated. Counting from the valence-band top, the first cell alone gave (+1/−1) at 0.74 eV.", "The level (+1/−1) takes more than one electron at once (negative U), and there the charge 0 lies 0.24 eV higher by a hydrogen-like estimate.", "At a charge of +1, it has 3 As at 2.74 to 3.11 Å, where Se had 3 As at 2.52 to 2.85 Å. At a charge of −1, it has 2 As at 2.59 to 3.05 Å, where Se had 3 As at 2.52 to 2.85 Å (of which 1 As is now 3.35 Å away), and lies 0.4 Å off the site, and 2 As atoms have moved 0.6 to 0.7 Å off their sites.", "Br₂ is taken as no richer than at 1000 K and 1 bar, and all else is at 0 K.", "The chemical potentials rest on energies at 0 K in r²SCAN+rVV10, by our DFT code, of the elements, the host and any competing phases, each relaxed within its symmetry and searched for lower magnetic states in small cells. Those phases were picked from lists of known and predicted crystals by earlier calculations and learned potentials' estimates, so one may have been missed. Unmeasured cells that seem to be only the host with a little of the guest weren't counted.", "By these energies, which may misrank them, this crystal lies at least 14 meV per atom above another form of its formula. Competing phases that are at least four fifths that formula were raised by as much for that part of their atoms, or that difference would count many times over."], "on HSE06": ["Our DFT code then relaxed the perfect cell and two of the defect's structures in HSE06, on the same lattice but without dispersion forces. The perfect cell's atoms moved by up to 0.03 Å, which gained 0.09 eV, and the defect's structures were given the same moves beforehand. The valence-band top and the gap of 1.02 eV are HSE06's by our DFT code for the crystal's own cell, whose atoms were relaxed likewise, but on a k-mesh and with its symmetry kept. That narrowed the gap by 0.04 eV.", "At each structure's end our DFT code searched for a lower electronic state, with the net spin free. The atoms were held in that search, so it can miss a state that is lower only once they have moved. For the states that count it found none more than 0.03 eV lower.", "With r²SCAN+rVV10, VASP also relaxed the states that are stable or nearly so in a larger supercell, of 100 atoms whose images lie 13.7 Å apart, and corrected them likewise. That changed their energies by +0.03 eV at +1 and +0.17 eV at −1. In that cell they and the perfect crystal were last relaxed with four k-points in place of one, which by itself changed their energies by up to 0.01 eV. HSE06 wasn't run in that cell, and its energies at those charges are given the same changes. Any other charge takes the change of the nearest one that was repeated.", "As the Fermi level rises through the gap, the defect's charge goes from +1 to −1. (+1/−1) lies 0.85 eV above the valence-band top and 0.17 eV below the conduction-band bottom. It takes more than one electron at once (negative U), and there the charge 0 lies 0.17 eV higher by a hydrogen-like estimate.", "Counting from the valence-band top, the study from r²SCAN+rVV10's energies, in HSE06's gap of 1.06 eV on r²SCAN's structure, has (+1/−1) at 0.82 eV.", "At a charge of +1, it has 3 As at 2.68 to 3.09 Å, where Se had 3 As at 2.51 to 2.85 Å. At a charge of −1, it has 2 As at 2.55 to 3.07 Å, where Se had 3 As at 2.51 to 2.85 Å (of which 1 As is now 3.35 Å away), and lies 0.5 Å off the site.", "The defect's own relaxation in HSE06 gained 0.03 eV at +1 and 0.05 eV at −1."], "on DD-RSH-CAM": ["Our DFT code then relaxed the perfect cell and two of the defect's structures in DD-RSH-CAM, on the same lattice but without dispersion forces. The perfect cell's atoms moved by up to 0.02 Å, which gained 0.05 eV, and the defect's structures were given the same moves beforehand. The valence-band top and the gap of 0.94 eV are DD-RSH-CAM's by our DFT code for the crystal's own cell, whose atoms were relaxed likewise, but on a k-mesh and with its symmetry kept. That narrowed the gap by 0.02 eV. DD-RSH-CAM's share of exact exchange falls from 100% at short range to 6% at long range, which is the inverse of the crystal's electronic permittivity, and is half way between at 0.4 Å.", "At each structure's end our DFT code searched for a lower electronic state, with the net spin free. The atoms were held in that search, so it can miss a state that is lower only once they have moved. For the states that count it found none more than 0.03 eV lower.", "With r²SCAN+rVV10, VASP also relaxed the states that are stable or nearly so in a larger supercell, of 100 atoms whose images lie 13.7 Å apart, and corrected them likewise. That changed their energies by +0.03 eV at +1 and +0.17 eV at −1. In that cell they and the perfect crystal were last relaxed with four k-points in place of one, which by itself changed their energies by up to 0.01 eV. DD-RSH-CAM wasn't run in that cell, and its energies at those charges are given the same changes. Any other charge takes the change of the nearest one that was repeated.", "As the Fermi level rises through the gap, the defect's charge goes from +1 to −1. (+1/−1) lies 0.81 eV above the valence-band top and 0.13 eV below the conduction-band bottom. It takes more than one electron at once (negative U), and there the charge 0 lies 0.13 eV higher by a hydrogen-like estimate.", "Counting from the valence-band top, the study from r²SCAN+rVV10's energies, in HSE06's gap of 1.1 eV, has (+1/−1) at 0.82 eV. That puts (+1/−1) 0.24 eV below HSE06's conduction-band bottom.", "At a charge of +1, it has 3 As at 2.69 to 3.08 Å, where Se had 3 As at 2.51 to 2.84 Å. At a charge of −1, it has 2 As at 2.55 to 3.05 Å, where Se had 3 As at 2.51 to 2.84 Å (of which 1 As is now 3.36 Å away), and lies 0.4 Å off the site, and 2 As atoms have moved 0.6 to 0.7 Å off their sites.", "The defect's own relaxation in DD-RSH-CAM gained 0.02 eV at +1 and 0.03 eV at −1."]}, "run_times": ["HSE06 single point, with a search for lower states, in our DFT code (50 atoms): 231 s on 8 vCPUs (AMD EPYC).", "HSE06 relaxation, with a search for lower states, in our DFT code, 3 runs (50 atoms): 121 to 223 s each on 8 vCPUs (AMD EPYC).", "HSE06 band edges of the host in our DFT code (10 atoms): 22 s on 16 vCPUs (AMD EPYC).", "HSE06 relaxation of the host's own cell in our DFT code (10 atoms): 69 s on 8 vCPUs (AMD EPYC).", "HSE06 band edges of the host in our DFT code (10 atoms): 39 s on 8 vCPUs (AMD EPYC).", "DD-RSH-CAM single point, with a search for lower states, in our DFT code (50 atoms): 186 s on 8 vCPUs (AMD EPYC).", "DD-RSH-CAM relaxation, with a search for lower states, in our DFT code, 3 runs (50 atoms): 165 to 247 s each on 8 vCPUs (AMD EPYC).", "DD-RSH-CAM band edges of the host in our DFT code (10 atoms): 30 s on 16 vCPUs (AMD EPYC).", "DD-RSH-CAM relaxation of the host's own cell in our DFT code (10 atoms): 66 s on 8 vCPUs (AMD EPYC).", "DD-RSH-CAM band edges of the host in our DFT code (10 atoms): 181 s on 8 vCPUs (Intel Xeon).", "HSE06 single point of a reference in our DFT code, 2 runs (3 to 4 atoms): 9 to 17 s each on 8 vCPUs (AMD EPYC).", "r²SCAN+rVV10 single point, with a search for lower states, in our DFT code, 3 runs (50 atoms): 40 to 43 s each on 8 vCPUs (AMD EPYC).", "r²SCAN+rVV10 single point of a reference in our DFT code, 2 runs (3 to 4 atoms): 3 s each on 8 vCPUs (AMD EPYC)."]}